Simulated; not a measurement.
{"formula": "RhSi2O(PO4)3", "space_group": "P321", "property": "lattice thermal conductivity", "of": {"temperature_K": 300}, "method": {"name": "the phonons' Boltzmann equation with three-phonon, four-phonon and isotope scattering, and wave-like tunnelling between branches, on forces from r²SCAN", "program": "The DFT code, phono3py 4.13 and FourPhonon 1.3, with our own scripts for the force constants", "known_error": "Our test against measurement left out runs that failed such a check."}, "notes": ["The crystal is taken as perfectly ordered, and any mixing of its elements on one kind of site, as in a solid solution, would usually lower the conductivity, and greatly if their masses differ widely.", "An element's sites are numbered in the order in which the structure lists them.", "Wavevectors q are in the reciprocal axes of the conventional cell.", "The remaining notes are on the crystal's structure and ground state.", "In our tests on compounds of Rh, Ir, Pd, Pt or Au with oxygen or a halogen, the gap in r²SCAN was typically 30 to 50% narrower than HSE06's, which may itself be too wide."], "caution": "Some of these results are doubtful; see the notes after them.", "values": {"conductivity_W_per_m_K": null}, "structure": {"cell": {"a": 8.124, "c": 8.752}, "sites": [["Rh", "2c", 0, 0, 0.2455], ["Si", "2d", "1/3", "2/3", 0.1343], ["Si", "2d", "1/3", "2/3", 0.4991], ["P", "3e", 0.2871, 0, 0], ["P", "3f", 0.7193, 0, 0.5], ["O", "2d", "1/3", "2/3", 0.3171], ["O", "6g", 0.0986, 0.8601, 0.3734], ["O", "6g", 0.1029, 0.2438, 0.8775], ["O", "6g", 0.1462, 0.4818, 0.0726], ["O", "6g", 0.153, 0.6755, 0.5693]], "relaxed_in": "r²SCAN", "starting_structure": "a calculated one from the Materials Project"}, "ground_state": {"method": "r²SCAN", "program": "dft", "energy_above_hull_meV_per_atom": 6, "magnetic_order": "none"}, "notes_on_the_results": {"notes": ["The conductivity isn't settled, since the mesh of phonons is too coarse for it.", "The solution itself came to 2.40 W/(m K), as a mean over directions. That and the figures below may be far off, and count as no values. The force constants were fitted to the forces in 48 randomly displaced supercells, with Born charges found by perturbation theory with r²SCAN.", "By direction, the solution came to 2.21 W/(m K) in the plane of a and b, and 2.77 along c.", "The heat capacity is 1.90 MJ/(m³ K). In displacements as large as classical thermal motion's, the cubic forces are 13% of the harmonic ones. The strongest bonds set that figure, which says little of a loosely held atom. Over all the modes, most of which carry little heat, the phonons' widths are on average 3.0% of their frequencies, and would be 1.8% without four-phonon scattering. Four-phonon collisions make 29% of the scattering of those that carry the heat.", "Half of the heat is carried by phonons below 44 cm⁻¹, and nine tenths below 219, in a spectrum that reaches 1287 and whose widest gap runs from 822 to 1004. Half is carried by free paths of over 15 nm, in modes that hold 0.37% of the heat capacity. Half is carried by phonons that are faster than 3.1 km/s, and half by those that live longer than 5.8 ps. These medians follow whichever modes still carry the heat, so more scattering can raise them.", "By frequency, in steps of 50 cm⁻¹ from zero, the shares of the heat are 58, 13, 12, 6, 3, 2 and 2%, with 4% above 350. By branch, counted from the lowest at each wavevector, the first 6 carry 20, 34, 12, 2, 1 and 2%, and the other 108 together 29%.", "These are the 8 modes with the largest shares of the heat on this mesh of 125 wavevectors, each with its number of equivalent wavevectors, its frequency, speed and lifetime, and their joint share: branch 2 at q = (1/5, 0, 0), ×6, 38 cm⁻¹, 4.0 km/s, 20 ps, 15.2%; branch 1 at q = (0, 0, 1/5), ×2, 26 cm⁻¹, 4.3 km/s, 50 ps, 12.1%; branch 2 at q = (0, 1/5, 1/5), ×6, 45 cm⁻¹, 3.6 km/s, 19 ps, 9.2%; branch 3 at q = (0, 0, 1/5), ×2, 39 cm⁻¹, 4.9 km/s, 26 ps, 8.0%; branch 2 at q = (1/5, 0, 1/5), ×6, 46 cm⁻¹, 3.1 km/s, 8.3 ps, 3.1%; branch 1 at q = (1/5, 0, 0), ×6, 34 cm⁻¹, 3.0 km/s, 4.7 ps, 2.0%; branch 1 at q = (1/5, 0, 1/5), ×6, 41 cm⁻¹, 2.9 km/s, 5.3 ps, 1.6%; branch 2 at q = (0, 0, 1/5), ×2, 28 cm⁻¹, 2.5 km/s, 18 ps, 1.5%. The modes nearest Γ also stand for the longer waves that the mesh misses, so their shares, and those of the lowest frequencies, depend on the mesh. The four-phonon rates are sampled at random, so the lifetime and share of a mode that is scattered mostly that way can be far off.", "It would be 44% higher without four-phonon scattering, 1% higher with one isotope of each element, and the same by relaxation times, which treat every collision as resisting the flow. Tunnelling between modes gives 32% of it, or 0.78 W/(m K), which is left out of the shares of the heat above. Our own correction for the longest sound waves, which phono3py's mesh samples poorly, gives 13% of the conductivity. In grains of 100 nm, whose walls scatter every phonon, it is 1.91 W/(m K), or 80% as much. That includes 0.78 W/(m K) of tunnelling, which was calculated again with the walls' scattering added to the modes' widths. Of the heat in those grains, tunnelling aside, half is carried below 60 cm⁻¹ and nine tenths below 272, and the lowest three branches carry 52%. With tunnelling, the conductivity within such a grain is 1.88 W/(m K) along a, 1.88 along b and 1.95 along c. Tunnelling isn't calculated again for the mean values without four-phonon scattering and with one isotope of each element, but is held at 0.78 W/(m K).", "By the fitted force constants, the lowest optical mode at Γ is 67 cm⁻¹, with 86% of its kinetic energy on O (43% on O4 and 29% on O5); and the lowest mode of the waves that double the cell, at M, is 45 cm⁻¹, with 60% of its kinetic energy on O (27% on O4 and 12% on O3), 22% on Rh and 16% on P (10% on P1). A mode can be low because its atoms are heavy, so these shares needn't show which atom is held most loosely.", "The widths and the four-phonon share may be too high, and the conductivity too low, since the crystal has stiff bonds, with phonons up to 1287 cm⁻¹, and where such bonds swing, as in a molecular ion, this method can overstate four-phonon scattering.", "A separate calculation of its harmonic spectrum, by frozen waves, found no imaginary mode at its own wavevectors."]}, "run_times": {"this_property": ["Drawing of randomly displaced supercells: 3 s on 4 vCPUs (Intel Xeon).", "r²SCAN single point, 50 runs: from 7 s (114 atoms, 2 k-points) to 56 s (190 atoms, 4 k-points) on 16 vCPUs, summing to 13 min.", "r²SCAN single point, 2 runs (114 atoms, 1 k-point): 9 to 10 s each on 4 vCPUs (AMD EPYC).", "r²SCAN DFPT permittivity and Born charges with their ground state (38 atoms, 36 k-points, further k-points of its own for the field's response): 35 s on 16 vCPUs (AMD EPYC).", "phono3py and FourPhonon, phonon Boltzmann transport with three-phonon scattering and randomly sampled four-phonon processes, after a fit of force constants to given forces (38 atoms, 125 three-phonon q-points): 9.4 min on 16 vCPUs (AMD EPYC).", "Together these used 6.2 vCPU-hours."]}}